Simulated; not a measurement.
{"formula": "BaSn4Sb2", "space_group": "R-3m", "property": "orbital make-up of the electronic states", "method": {"name": "r²SCAN+rVV10, with Löwdin's projections of the states", "program": "our DFT code", "known_error": "In our tests on 61 crystals, our DFT code and VASP agreed within 0.05 eV on a centre and 1 point on a share nine times in ten, but another choice of orbitals often changes a share by 10 to 60% of itself, and typically moves a centre by 0.1 eV, or by 0.3 for an early metal's d and 0.7 for a metal's p."}, "notes": ["Our DFT code projects the states on free atoms' orbitals, made orthogonal by Löwdin's method, and our own script averages over energy, so counts and shares are approximate.", "A shell's centre is the mean energy of the middle 80% of its filled states, over all its element's atoms, and its marks are the means around their 10% and 90% points. Its count includes its share of the bonds, so a formally empty shell has one too.", "Energies are from the Fermi level, and states are counted down to −17 eV. A shell may have gaps between its marks, so its centre is a mean and needn't be a level. Weight in a distant band can pull a mark far out, and the centre too.", "Densities of states are of both spins, and are converged to about 5%, except beside narrow peaks and in dips. Those at the Fermi level are averaged over about 0.1 eV, so beside a steep edge they take in its tail.", "The rest of the states lies in shells that aren't named, such as most elements' outer s, or in no orbital, as between the atoms. Most metals' empty p shells aren't projected on, so their neighbours' counts and shares take in part of that weight.", "The empty d shell of Ba is projected on for the shares, and not for the counts.", "The d shell of Ba is wide enough to take in part of the neighbours' states, so its weight at the Fermi level can be too high.", "These states are calculated without spin–orbit coupling, which would split Ba 5p, Sb 5p and Sn 5p."], "values": {"filled_shells": {"Ba 5p": {"electrons_per_atom": 6.0, "centre_eV": -14.27, "lower_mark_eV": -14.4, "upper_mark_eV": -14.0}, "Sn 5s": {"electrons_per_atom": 1.7, "centre_eV": -6.72, "lower_mark_eV": -10.3, "upper_mark_eV": -1.8}, "Sn 5p": {"electrons_per_atom": 2.3, "centre_eV": -3.49, "lower_mark_eV": null, "upper_mark_eV": -0.8}, "Sb 5s": {"electrons_per_atom": 1.7, "centre_eV": -9.34, "lower_mark_eV": -10.9, "upper_mark_eV": -5.7}, "Sb 5p": {"electrons_per_atom": 3.8, "centre_eV": -2.65, "lower_mark_eV": -6.2, "upper_mark_eV": -1.1}}, "states_at_the_fermi_level_per_eV_per_atom": 0.35, "mean_states_per_eV_per_atom_in_ranges_from_the_fermi_level": {"−1.5 to 0 eV": 0.43, "−0.3 to 0 eV": 0.3, "0 to 0.3 eV": 0.48, "0 to 1.5 eV": 0.61}, "shares_at_the_fermi_level_percent": {"Sn 5p": 57, "Sb 5p": 14, "Ba 5d": 12, "Sn 5s": 11, "Sb 5s": 2, "the rest": 5}, "states_at_the_fermi_level_per_eV_per_atom_of_its_element": {"Ba 5d": 0.29, "Sn 5s": 0.064, "Sn 5p": 0.35, "Sb 5s": 0.026, "Sb 5p": 0.17}}, "structure": {"cell": {"a": 5.196, "c": 28.944}, "sites": [["Ba", "3a", 0, 0, 0], ["Sn", "6c", 0, 0, 0.1664], ["Sn", "6c", 0, 0, 0.4355], ["Sb", "6c", 0, 0, 0.2681]], "relaxed_in": "r²SCAN+rVV10", "starting_structure": "a calculated one from the Alexandria database"}, "ground_state": {"method": "r²SCAN+rVV10", "program": "our DFT code", "energy_above_hull_meV_per_atom": 158, "magnetic_order": "none"}, "notes_on_the_results": {"notes": ["Part of Sn 5p lies far down, among the s bands, which pull its lower mark down to −9.1 eV, so that isn't given as a value.", "Within 1.5 eV of the Fermi level the density of states, per eV and atom and averaged over about 0.1 eV, is highest (0.89) at the lower end of that range. Within 1.5 eV of the Fermi level it is lowest (0.14) at −0.85 eV."]}, "run_times": {"this_property": ["Our DFT code, r²SCAN+rVV10 single point with density of states, 2 runs (7 atoms, 8×8×8 k-mesh, 15×15×15 k-mesh for the density of states): 23 to 47 s each on 16 vCPUs.", "Of these, the runs added for the analysis of the shells (methods run: r²SCAN+rVV10) used 6.1 vCPU-minutes.", "Of these, the runs added for the analysis of the Fermi level (methods run: r²SCAN+rVV10) used 13 vCPU-minutes.", "A calculation may also rest on runs that weren't added for it."]}}